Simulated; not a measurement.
{"title": "On bare anatase TiO₂(101), one Ti atom takes 3 HCOO", "sort": "removal by an acid", "process": "A model of a step in thermal atomic layer etching. Materials and reagents are varied systematically, so this pair needn't be a known or workable etch.", "surface": "bare anatase TiO₂(101). The reacting atom is one of the top Ti atoms, chosen for its low coordination. It starts with 5 O as neighbours.", "notation": "Each energy is that of its equation's right side less the left, so it's negative where energy is released. What isn't in square brackets is a gas.", "series": [{"series": "On oxides, a metal atom takes 3 HCOO", "what_changes": "the surface", "here": "bare anatase TiO₂(101)"}, {"series": "On bare anatase TiO₂(101), one Ti atom takes 3 of an anionic ligand", "what_changes": "the ligand", "here": "HCOO"}, {"series": "On bare anatase TiO₂(101), one Ti atom takes one HCOO after another", "what_changes": "their number", "here": 3}], "method": {"slab": "The slab was cut from the bulk crystal, with 4 corrugated layers, of which the lowest is held. Its back is bare and relaxed. For this record DFT relaxed all but the 48 held atoms of the slab's 192 (Ti₆₄O₁₂₈), in a periodic cell of 12.73 by 12.73 Å at 107° (1.55 nm²) that is 32.5 Å high.", "dft": "Plane-wave PAW DFT in our DFT code, with a cutoff of 570 eV (around which the plane waves fade out), the Γ point alone, Gaussian smearing of 0.02 eV and a dipole correction. Each gas is one molecule in a box, at the same cutoff. Structures were converged on r²SCAN+rVV10's own forces, to 0.03 eV/Å unless a doubt says otherwise, by our optimiser, in which a learned potential only chooses the next point. Each energy is then a single point with a search for lower electronic states, magnetic ones included. The values in HSE06-D3(BJ), rev-vdW-DF2, RPBE and ωB97M-V are such single points on r²SCAN+rVV10's structures, and not those methods' own minima or saddles. RPBE has no dispersion term, so can put a state that dispersion binds, as it does a large adsorbed molecule, far too high.", "search": "Each changed surface was searched with the potential PET-MAD-S 1.6, learned from r²SCAN without spin, with D3(BJ) added, in 528 to 576 relaxations from random starts, short hot dynamics, ligands placed anew, hops of anions and hops of protons. Only forms in which every ligand is whole and bonded to the reacting atom, and no other metal atom has moved by over 1.6 Å, were counted. Those counts include a deeper search, from new starts and with more moves of anions, for the surface with 2 HCOO on its Ti atom and 2 H on its O atoms and the surface with 3 HCOO on its Ti atom and 3 H on its O atoms. More starts were then made from these states' forms and their relatives' (with other ligands, or more or fewer, on this slab or a like one), and most were first relaxed and ranked with a second learned potential. Such a start led DFT to the given form of [the surface with 2 HCOO on its Ti atom and 2 H on its O atoms] and [the surface with 3 HCOO on its Ti atom and 3 H on its O atoms]. This record's counts and times leave out that ranking, and the starts that weren't kept. Molecules' shapes and spins were searched with the learned potential OrbMol-v2. DFT relaxed the lowest one or few of each, and its own lowest is given. A lower form may exist."}, "known_errors": ["This sort missed our check against whether acetylacetone etches oxide powders continuously, a little or not at all, which tests only an order. Over 9 cases, the energy of an atom's whole removal from one flat face in r²SCAN+rVV10 put 7 of 20 like pairs (35%) in the measured order, where the mark was 75% and chance gives 50%. So these energies alone don't tell which oxides an acid etches. No other acid was tested. Split afterwards, 4 of 6 pairs of one valence were right, but only 3 of the other 14. The likely reason is that these energies lack the entropy of the gas that is used up, and so favour a metal that takes more ligands.", "A search with twice the effort and another seed led DFT to a form of one of the changed surfaces over 0.1 eV lower in 11 of 46 repeated cases (by up to 1.33 eV). Those repeats were made without any deeper search. On halides, slabs with 1.5 to 2.1 times the atoms changed 12 cases' energies by 0.076 eV on average (2.1% of their mean size), and by at most 0.22. VASP, on the same structures and where it found the same total moments, changed 26 cases' energies by 0.035 eV on average (1.3% of their mean size), and by at most 0.18. A finer k-mesh changed 24 cases' energies by 0.007 eV on average (0.2% of their mean size), and by at most 0.08.", "With two or more ligands on the atom, one search alone can miss a far lower form. ", "Molecules and crystals passed our check of the changes between like cases, against measured or tabulated enthalpies, which include the vibrations that these energies lack. r²SCAN+rVV10's mean errors, with their shares of the enthalpies' mean size, were 0.17 eV (5%) for 19 sublimations of halides, 0.10 eV (9%) for 13 gaseous dimers and adducts, 0.31 eV (33%) for 9 gas reactions that each exchange two to four F for Cl (half of it from InF₃ alone) and 0.33 eV (35%) for 4 reactions that form gaseous acetylacetonates. In the first two groups its values mostly lie above the enthalpies. On r²SCAN+rVV10's structures the four shares were 4, 8, 50 and 52% in HSE06-D3(BJ); 11, 10, 39 and 46% in rev-vdW-DF2; 43, 42, 41 and 53% in RPBE; 4, 5, 35 and 24% in ωB97M-V.", "Energies are electronic ones, extrapolated to no smearing, with no zero-point, thermal or entropy terms and no spin–orbit coupling. They hold for this slab and coverage, and the slab's size wasn't varied for this case.", "These are differences between minima. No barrier was calculated, nor any decomposition of the ligands, and each gas is the one written molecule, though some would condense or form larger ones."], "values": [{"quantity": "energy to take up the last ligand from its acid", "definition": "[the surface with 2 HCOO on its Ti atom and 2 H on its O atoms] + HCOOH → [the surface with 3 HCOO on its Ti atom and 3 H on its O atoms]", "eV": {"r²SCAN+rVV10": -0.81, "HSE06-D3(BJ)": -0.64, "rev-vdW-DF2": -0.51, "ωB97M-V": -0.73}}], "notes": ["In the search for the surface with 2 HCOO on its Ti atom and 2 H on its O atoms, the learned potential met a form 0.11 eV below the given one, in which a ligand was no longer bonded to the reacting atom, and which DFT didn't calculate. That form was passed over, so the state may be metastable.", "With 2 HCOO, 1 of the surface's own O has changed site. That state's energy includes this, on which the methods can differ much.", "In the search for the surface with 3 HCOO on its Ti atom and 3 H on its O atoms, the learned potential met a form 0.47 eV below the given one, in which a ligand was no longer bonded to the reacting atom, and which DFT didn't calculate. That form was passed over, so the state may be metastable.", "With 3 HCOO, 1 of the surface's own O has changed site. That state's energy includes this, on which the methods can differ much."], "states": {"about": "All of these are r²SCAN+rVV10's, unless a key names another method. An atom's number is its place in the cell, and a bonded neighbour is any atom within about 1.3 times the sum of the covalent radii. A slab's gap and edges are those of the whole thin slab at its k-points, surface states and underside included, so they aren't the material's own. The dipole is the whole cell's, and is positive where its positive end is on top. Numbers differ from state to state. Positions are those of the reacting atom, its ligands and their bonded neighbours, or of the atoms around a vacancy, with the vacuum along +z.", "each": [{"state": "the starting surface", "formula": "Ti₆₄O₁₂₈", "bonded_neighbours_Å": {"Ti181": "O149 1.77, O189 1.82, O173 1.97, O175 1.97, O164 2.03"}, "bonds_that_tie_it_to_the_surface_Å": {"Ti181": [1.77, 1.82, 1.97, 1.97, 2.03]}, "bader_charges_e": {"Ti181": 2.29}, "gap_eV": {"r²SCAN+rVV10": 2.84, "HSE06-D3(BJ)": 3.98}, "band_edges_from_the_vacuum_eV": {"r²SCAN+rVV10": {"highest_filled": -7.83, "lowest_empty": -4.99}, "HSE06-D3(BJ)": {"highest_filled": -8.55, "lowest_empty": -4.58}}, "dipole_e_Å": 0.01}, {"state": "the surface with 2 HCOO on its Ti atom and 2 H on its O atoms", "formula": "Ti₆₄C₂H₄O₁₃₂", "other_starts_relaxed_by_dft_lie_higher_by_eV": [0.32, 0.61, 0.62, 0.67, 0.68], "bonded_neighbours_Å": {"Ti181": "O164 1.86, O149 1.86, O175 1.90, O173 1.99, O197 2.00, O199 2.42", "H193": "O189 0.97", "H194": "O189 0.97"}, "bonds_that_tie_it_to_the_surface_Å": {"Ti181": [1.86, 1.86, 1.9, 1.99]}, "ligands'_bonds_to_metal_atoms_Å": ["HCOO: O195–Ti183 2.11, O197–Ti181 2.00", "HCOO: O199–Ti157 2.08, O199–Ti181 2.42, O201–Ti182 2.18"], "rise_from_its_starting_place_Å": 0.08, "bader_charges_e": {"Ti181": 2.34, "O195": -1.23, "O197": -1.23, "O199": -1.27, "O201": -1.24, "sum over the ligands": -1.35}, "gap_eV": {"r²SCAN+rVV10": 2.8, "HSE06-D3(BJ)": 3.96}, "dipole_e_Å": 0.37}, {"state": "the surface with 3 HCOO on its Ti atom and 3 H on its O atoms", "formula": "Ti₆₄C₃H₆O₁₃₄", "other_starts_relaxed_by_dft_lie_higher_by_eV": [0.25, 0.41, 0.58, 0.61, 0.76, 0.85], "bonded_neighbours_Å": {"Ti181": "O164 1.90, O149 1.94, O175 1.94, O173 2.05, O200 2.14, O206 2.17, O198 2.31", "H193": "O189 0.97", "H194": "O186 0.97", "H195": "O189 0.97"}, "bonds_that_tie_it_to_the_surface_Å": {"Ti181": [1.9, 1.94, 1.94, 2.05]}, "ligands'_bonds_to_metal_atoms_Å": ["HCOO: O196–Ti182 2.16, O198–Ti157 2.08, O198–Ti181 2.31", "HCOO: O200–Ti181 2.14, O202–Ti183 2.03", "HCOO: O204–Ti179 2.05, O206–Ti181 2.17"], "rise_from_its_starting_place_Å": 0.32, "bader_charges_e": {"Ti181": 2.37, "O196": -1.24, "O198": -1.27, "O200": -1.23, "O202": -1.22, "O204": -1.24, "O206": -1.25, "sum over the ligands": -2.02}, "gap_eV": {"r²SCAN+rVV10": 2.64, "HSE06-D3(BJ)": 3.81}, "band_edges_from_the_vacuum_eV": {"r²SCAN+rVV10": {"highest_filled": -7.11, "lowest_empty": -4.47}, "HSE06-D3(BJ)": {"highest_filled": -7.87, "lowest_empty": -4.06}}, "dipole_e_Å": 0.41}, {"state": "HCOOH", "formula": "CH₂O₂", "bonded_neighbours_Å": {"H1": "O2 0.97"}, "bader_charges_e": {"H1": 0.59, "O4": -1.21}}]}, "run_times": ["r²SCAN+rVV10 relaxation in our DFT code, with the learned potential PET-MAD choosing the steps, 14 runs (192 to 207 atoms): 111 to 602 s each on 16 vCPUs (AMD EPYC, AMD EPYC 9755, Intel Xeon).", "r²SCAN+rVV10 single point in our DFT code, with a search for lower electronic states, 14 runs (192 to 207 atoms): 174 to 1,010 s each on 16 vCPUs (AMD EPYC, AMD EPYC 9755, Intel Xeon).", "search for low forms with the learned potential PET-MAD and D3(BJ), 7 runs (195 to 207 atoms): 2,620 to 7,698 s each on 16 vCPUs (AMD EPYC).", "search for low forms with the learned potential PET-MAD and D3(BJ) (192 atoms): 4,160 s on 32 vCPUs (AMD EPYC).", "rev-vdW-DF2 single point in our DFT code, with a search for lower electronic states, 3 runs (192 to 207 atoms): 201 to 274 s each on 16 vCPUs (AMD EPYC, AMD EPYC 9755).", "RPBE single point in our DFT code, with a search for lower electronic states, 3 runs (192 to 207 atoms): 111 to 195 s each on 16 vCPUs (AMD EPYC 9755, Intel Xeon).", "HSE06-D3(BJ) single point in our DFT code, with a search for lower electronic states (192 atoms): 30 s on one H200.", "ωB97M-V single point in our DFT code, with a search for lower electronic states (192 atoms): 55 s on one H200.", "HSE06-D3(BJ) single point in our DFT code, with a search for lower electronic states, 2 runs (202 to 207 atoms): 29 to 30 s each on one H100.", "ωB97M-V single point in our DFT code, with a search for lower electronic states, 2 runs (202 to 207 atoms): 76 to 77 s each on one H100.", "search for a molecule's low forms with the learned potential OrbMol-v2 (5 atoms): 11 s on 8 vCPUs (AMD EPYC).", "r²SCAN+rVV10 relaxation of a molecule in our DFT code, with the learned potential OrbMol-v2 choosing the steps (5 atoms): 16 s on 16 vCPUs (AMD EPYC).", "r²SCAN+rVV10 single point of a molecule in our DFT code, with a search for lower electronic states (5 atoms): 40 s on 8 vCPUs (AMD EPYC).", "rev-vdW-DF2 single point of a molecule in our DFT code, with a search for lower electronic states (5 atoms): 21 s on 8 vCPUs (AMD EPYC).", "RPBE single point of a molecule in our DFT code, with a search for lower electronic states (5 atoms): 13 s on 8 vCPUs (AMD EPYC).", "HSE06-D3(BJ) single point of a molecule in our DFT code, with a search for lower electronic states (5 atoms): 28 s on 8 vCPUs (AMD EPYC).", "ωB97M-V single point of a molecule in our DFT code, with a search for lower electronic states (5 atoms): 72 s on 8 vCPUs (AMD EPYC)."]}